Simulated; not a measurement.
{"formula": "Y2AuC", "space_group": "P6_3/mmc", "property": "plasma frequency and Fermi velocity", "method": {"name": "r²SCAN", "program": "The DFT code and BoltzTraP2 26.3.1", "known_error": "In our tests on 28 metals, its plasma frequencies missed the measured ones by 13% in the median and were mostly too high, most of all in the magnets Fe and FeSn, at 1.7 and 2.6 times the measured."}, "notes": ["BoltzTraP2 interpolated the bands from 260 irreducible k-points. The sums over the Fermi surface are at 300 K, without spin–orbit coupling. The plasma frequency is Drude's, unscreened. All electrons are taken to have one mean free path λ, which isn't calculated. Correlations that make electrons heavier are left out."], "values": {"plasma_frequency_eV": 2.67, "rms_fermi_velocity_1e5_m_per_s": 2.95, "resistivity_times_mean_free_path_1e-16_ohm_m2": 22.6, "lowest_plasma_frequency_eV": 2.05, "highest_plasma_frequency_eV": 2.92, "resistivity_times_mean_free_path_along_best_axis_1e-16_ohm_m2": 19.6, "resistivity_times_mean_free_path_along_worst_axis_1e-16_ohm_m2": 32.5}, "structure": {"cell": {"a": 3.704, "c": 13.837}, "sites": [["Y", "4f", "1/3", "2/3", 0.596], ["Au", "2c", "1/3", "2/3", 0.25], ["C", "2a", 0, 0, 0]], "relaxed_in": "r²SCAN", "starting_structure": "a calculated one from the Open Quantum Materials Database"}, "ground_state": {"method": "r²SCAN", "program": "dft", "energy_above_hull_meV_per_atom": 82, "magnetic_order": "none"}, "notes_on_the_results": {"notes": ["The plasma frequency is 2.92 eV in the ab plane and 2.05 along c, with a root mean square of 2.67. On their own k-mesh, these sums have 0.64 states per eV and atom at the Fermi level.", "The resistivity times λ is 19.6 × 10⁻¹⁶ Ω m² in the ab plane and 32.5 along c, with a harmonic mean of 22.6."]}, "run_times": {"this_property": ["r²SCAN single point with band energies, 2 runs (8 atoms, 363 k-points): 26 s (bands at 108 k-points) and 31 s (bands at 63 k-points) on 4 vCPUs (Intel Xeon).", "r²SCAN single point with band energies, 3 runs (8 atoms, 363 k-points): from 7 s (bands at 260 k-points) to 9 s (bands at 320 k-points) on 16 vCPUs (AMD EPYC), summing to 24 s.", "BoltzTraP2, band interpolation and Boltzmann transport, 3 runs (8 atoms, 4 bands): from 3 s (108 irreducible k-points) to 4 s (260 irreducible k-points) on 4 vCPUs (AMD EPYC), summing to 11 s.", "Together these used 11 vCPU-minutes."]}}